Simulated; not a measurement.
{"material": "Fm-3m ThP(100) on P2₁3 PtAl(110)", "family": "joints between two conductors", "design": {"substrate": "PtAl", "film": "ThP", "fit": 1}, "method": "One abrupt interface between two stoichiometric slabs in vacuum, at 0 K, with the film strained to the substrate. Indices are on the axes of each space group's standard setting. Each crystal was relaxed beforehand in r²SCAN+rVV10 in VASP. The learned potential PET-MAD ranked its faces and endings, and with D3 chose the arrangement, and but for magnetic metals and some other magnets set the film's thinning and inner displacements and each slab's far face, which DFT holds as they are. r²SCAN+rVV10 in our DFT code (PAW, 480 eV, dipole correction) relaxed up to 6 Å on each side of the interface, and the same atoms of each slab alone, for up to three pairs of endings. The values are those of the pair with the highest work of separation less the cost of its two cuts, which is the potential's less what the bare slabs gain in DFT.", "check_against_measurements": {"summary": "The works were compared with published values for 30 pairs. The 6 pairs of solid elements, whose values rest on estimated surface energies, were 0.27 J/m² off (root mean square), but the 24 of a metal on a carbide, nitride or boride, mostly measured as liquid drops and then raised by 28% (the median by which the solid metals' calculated surface energies exceed their liquids' measured surface tensions), were 1.3 J/m² too high on average, and their differences hardly beat predicting none (1.15 against 1.26 J/m²). The work functions of 41 faces, nearly all of elements, were 0.31 eV off, and 0.11 eV too low on average. Works between other compounds, and the distance, are unchecked. About a fifth of the library was added after this comparison: most of its magnets, ordered alloys and semimetals, every crystal of over 24 atoms, and those with Pr, Nd or a noble gas.", "properties": {"work of separation": {"bar": "missed, with an error in a change of 1.18 J/m², against a bar of 0.45 and 1.44 for predicting no change", "least_change_taken_as_resolved": "1.45 J/m²"}, "contact potential": {"bar": "missed, with an error in a change of 0.41 eV, against a bar of 0.30 and 0.82 for predicting no change", "least_change_taken_as_resolved": "0.45 eV"}}}, "warnings": ["Nothing tests how far the two crystals would react in time, or whether this interface could be grown. Other faces, endings or oxygen contents can give very different values."], "substrate": {"formula": "PtAl", "space_group": "P2_13", "lattice_lengths_A": [4.869, 4.869, 4.869], "face": "(110)", "cells_in_the_ending": 1, "outer_planes_before_relaxing": "PtAl, Pt at 0.7 Å, Pt at 1.1 Å, PtAl at 1.7 Å", "on_the_relaxed_bare_face": "each element's outermost atom lies at a depth of 0.0 Å for Al and 0.2 Å for Pt", "bare_work_function_eV": 4.84}, "film": {"formula": "ThP", "space_group": "Fm-3m", "lattice_lengths_A": [5.854, 5.854, 5.854], "face": "(100)", "cells_in_the_ending": 1, "outer_planes_before_relaxing": "ThP, ThP at 2.9 Å", "on_the_relaxed_bare_face": "each element's outermost atom lies at a depth of 0.0 Å for P and 0.2 Å for Th", "note": "The lattice lengths are the unstrained crystal's, and the bare levels the strained film's.", "bare_work_function_eV": 2.9}, "fit": "6 cells of ThP(100) on 3 of PtAl(110), with [011] along [1-11], in 100.6 Å² and 144 atoms; the film is strained by +1.9% and −4.0% in the plane and +0.5% along its normal", "values": {"work_of_separation_J_per_m2": 2.61, "shortest_distance_across_A": 2.31, "contact_potential_eV": -1.94}, "standard_errors": {}, "definitions": {"work_of_separation_J_per_m2": "The energy to part the interface into two relaxed slabs, with the film still strained.", "shortest_distance_across_A": "The shortest distance between an atom of the substrate and one of the film.", "contact_potential_eV": "The film's work function less the substrate's, on the bare faces that join."}, "search": ["the learned potential PET-MAD, with D3's dispersion, relaxed 30 placings of 3 pairs of endings, and has a work of separation of 2.83 J/m² for this one", "PtAl ends, before relaxing and in one cell of its face, in PtAl, Pt at 0.7 Å, Pt at 1.1 Å, PtAl at 1.7 Å", "ThP ends, before relaxing and in one cell of its face, in ThP, ThP at 2.9 Å"], "other_endings": ["in the same DFT with PtAl ending in Pt, PtAl at 0.7 Å, Al at 1.3 Å, Al at 1.7 Å, which ranks 0.13 J/m² behind: contact potential −2.01 eV and work of separation 2.38 J/m², with a bare work function of 4.91 eV for PtAl and P–Pt nearest across (its joined cell's furthest atom, of Pt, moved 0.33 Å)", "in the same DFT with PtAl ending in Al, PtAl at 0.6 Å, Pt at 1.3 Å, Pt at 1.7 Å, which ranks 0.35 J/m² behind: contact potential −1.83 eV and work of separation 2.04 J/m², with a bare work function of 4.73 eV for PtAl and P–Al nearest across (its joined cell's furthest atom, of Al, moved 1.26 Å; less sure, for a rearranged joined cell)"], "bonding": "shortest distance across 2.31 Å (P–Pt, the film's atom first); contacts within 1.17 times their covalent radii and 0.7 Å of both atoms' shortest: P–Pt 4.0 per nm² at 2.31–2.81 Å, P–Al 2.0 per nm² at 2.42–2.62 Å, Th–Pt 10.9 per nm² at 2.89–3.40 Å, Th–Al 3.0 per nm² at 3.10–3.22 Å", "structure": {"cell_A": [[4.869, 6.886, 0.0], [-9.738, 6.886, 0.0], [0.0, 0.0, 38.4]], "symbols": "Al Al Pt Al Pt Pt Pt Al Al Al Pt Al Pt Pt Pt Al Al Al Pt Al Pt Pt Pt Al Al Al Pt Al Pt Pt Pt Al Al Al Pt Al Pt Pt Pt Al Al Al Pt Al Pt Pt Pt Al Al Al Pt Al Pt Pt Pt Al Al Al Pt Al Pt Pt Pt Al Al Al Pt Al Pt Pt Pt Al Al Al Pt Al Pt Pt Pt Al Al Al Pt Al Pt Pt Pt Al Al Al Pt Al Pt Pt Pt Al Th P Th P Th P Th P Th P Th P Th P Th P Th P Th P Th P Th P Th P Th P Th P Th P Th P Th P Th P Th P Th P Th P Th P Th P", "substrate_atoms": 96, "positions_from_the_learned_potential_A": [[-4.69, 8.51, 7.32], [-2.0, 6.82, 7.64], [-4.42, 13.08, 8.11], [-2.97, 10.98, 8.24], [-0.57, 10.37, 8.68], [-2.91, 8.64, 9.2], [-6.84, 5.83, 9.95], [-0.49, 7.99, 9.94], [-4.43, 12.04, 10.55], [-1.95, 10.33, 10.95], [-4.4, 9.69, 11.61], [-2.91, 7.54, 11.63], [-0.47, 6.9, 12.29], [-2.9, 12.05, 12.68], [-1.97, 9.26, 13.33], [-5.33, 4.52, 13.33], [-4.41, 8.61, 13.98], [-1.98, 6.89, 14.41], [-4.4, 13.11, 15.04], [-2.9, 10.97, 15.05], [-0.46, 10.32, 15.7], [-2.92, 8.58, 16.14], [-6.82, 5.81, 16.73], [-0.47, 7.96, 16.8], [-4.42, 12.05, 17.39], [-1.99, 10.27, 17.79], [-4.39, 9.63, 18.6], [-2.9, 7.54, 18.66], [-0.49, 6.86, 19.21], [-2.92, 12.06, 19.43], [-1.83, 9.3, 20.21], [-5.38, 4.56, 19.85], [0.18, 1.62, 7.32], [-6.87, 6.82, 7.64], [0.45, 6.19, 8.11], [1.9, 4.1, 8.24], [-5.44, 10.37, 8.68], [-7.78, 8.64, 9.2], [2.9, 5.83, 9.95], [-5.36, 7.99, 9.94], [0.44, 5.16, 10.55], [-6.82, 10.33, 10.95], [0.47, 2.8, 11.61], [-7.78, 7.54, 11.63], [-5.33, 6.9, 12.29], [1.97, 5.16, 12.68], [-6.84, 9.26, 13.33], [-5.33, 11.4, 13.33], [0.46, 1.72, 13.98], [-6.85, 6.89, 14.41], [0.46, 6.23, 15.05], [1.97, 4.09, 15.04], [-5.32, 10.32, 15.71], [-7.76, 8.6, 16.1], [2.9, 5.85, 16.73], [-5.34, 7.96, 16.82], [0.48, 5.19, 17.4], [-6.84, 10.34, 17.8], [0.49, 2.75, 18.35], [-7.83, 7.52, 18.58], [-5.38, 6.95, 19.17], [1.99, 5.15, 19.53], [-6.83, 9.3, 20.12], [-5.31, 11.45, 20.11], [0.18, 8.51, 7.32], [2.87, 6.82, 7.64], [-4.42, 6.19, 8.11], [-2.97, 4.1, 8.24], [-0.57, 3.48, 8.68], [1.96, 8.64, 9.2], [-1.97, 5.83, 9.95], [-0.49, 1.11, 9.94], [-4.43, 5.16, 10.55], [-1.95, 3.44, 10.95], [0.47, 9.69, 11.61], [1.96, 7.54, 11.63], [4.4, 6.9, 12.29], [-2.9, 5.16, 12.68], [-1.97, 2.38, 13.33], [-0.46, 4.52, 13.33], [0.46, 8.61, 13.98], [2.89, 6.89, 14.41], [-4.4, 6.22, 15.05], [-2.91, 4.1, 15.04], [-0.48, 3.45, 15.68], [1.94, 8.6, 16.11], [-1.99, 5.85, 16.77], [-0.48, 1.07, 16.74], [-4.38, 5.2, 17.41], [-2.01, 3.46, 17.77], [0.51, 9.63, 18.5], [1.94, 7.52, 18.64], [4.36, 6.88, 19.16], [-2.93, 5.19, 19.67], [-1.81, 2.42, 20.11], [-0.42, 4.46, 19.92], [1.45, 6.94, 30.88], [-1.39, 6.36, 31.08], [-1.39, 6.37, 28.07], [1.45, 6.94, 28.08], [1.46, 6.96, 25.18], [-1.39, 6.37, 25.1], [-1.38, 6.49, 22.14], [1.45, 6.91, 22.31], [-5.05, 11.53, 30.88], [1.85, 4.07, 31.08], [1.85, 4.08, 28.07], [-5.05, 11.53, 28.08], [-5.04, 11.52, 25.26], [1.84, 4.08, 25.19], [1.85, 4.09, 22.33], [-5.03, 11.45, 22.46], [-1.8, 9.23, 30.88], [-4.64, 8.66, 31.08], [-4.64, 8.67, 28.07], [-1.8, 9.24, 28.08], [-1.81, 9.24, 25.25], [-4.65, 8.64, 25.05], [-4.56, 8.6, 21.81], [-1.85, 9.28, 22.52], [-0.99, 3.49, 30.88], [-3.83, 2.92, 31.08], [-3.83, 2.93, 28.07], [-0.99, 3.5, 28.08], [-1.01, 3.49, 25.14], [-3.84, 2.93, 25.08], [-3.9, 2.82, 22.06], [-0.98, 3.5, 22.2], [-7.48, 8.08, 30.88], [-0.58, 0.63, 31.08], [-0.58, 0.63, 28.07], [-7.48, 8.09, 28.08], [-7.47, 8.1, 25.14], [-0.57, 0.63, 25.08], [-0.56, 0.56, 22.04], [-7.46, 8.13, 22.19], [-4.24, 5.79, 30.88], [-7.08, 5.22, 31.08], [-7.07, 5.22, 28.07], [-4.24, 5.8, 28.08], [-4.22, 5.79, 25.09], [-7.07, 5.23, 25.16], [-7.12, 5.26, 22.27], [-4.21, 5.71, 21.95]], "relaxed_positions_A": [[-4.69, 8.51, 7.32], [-2.0, 6.82, 7.64], [-4.42, 13.08, 8.11], [-2.97, 10.98, 8.24], [-0.57, 10.37, 8.68], [-2.91, 8.64, 9.2], [-6.84, 5.83, 9.95], [-0.49, 7.99, 9.94], [-4.43, 12.04, 10.55], [-1.95, 10.33, 10.95], [-4.4, 9.69, 11.61], [-2.91, 7.54, 11.63], [-0.47, 6.9, 12.29], [-2.9, 12.05, 12.68], [-1.97, 9.26, 13.33], [-5.33, 4.52, 13.33], [-4.41, 8.61, 13.98], [-1.98, 6.89, 14.41], [-4.4, 13.12, 15.02], [-2.89, 10.96, 15.05], [-0.45, 10.32, 15.69], [-2.92, 8.58, 16.16], [-6.83, 5.8, 16.72], [-0.46, 7.97, 16.8], [-4.43, 12.04, 17.38], [-2.0, 10.27, 17.82], [-4.39, 9.64, 18.63], [-2.87, 7.56, 18.66], [-0.47, 6.86, 19.16], [-2.91, 12.06, 19.44], [-1.76, 9.32, 20.26], [-5.35, 4.6, 19.84], [0.18, 1.62, 7.32], [-6.87, 6.82, 7.64], [0.45, 6.19, 8.11], [1.9, 4.1, 8.24], [-5.44, 10.37, 8.68], [-7.78, 8.64, 9.2], [2.9, 5.83, 9.95], [-5.36, 7.99, 9.94], [0.44, 5.16, 10.55], [-6.82, 10.33, 10.95], [0.47, 2.8, 11.61], [-7.78, 7.54, 11.63], [-5.33, 6.9, 12.29], [1.97, 5.16, 12.68], [-6.84, 9.26, 13.33], [-5.33, 11.4, 13.33], [0.46, 1.72, 13.98], [-6.85, 6.89, 14.41], [0.46, 6.23, 15.03], [1.97, 4.08, 15.05], [-5.31, 10.31, 15.7], [-7.75, 8.59, 16.12], [2.89, 5.83, 16.73], [-5.32, 7.96, 16.8], [0.48, 5.19, 17.38], [-6.82, 10.32, 17.82], [0.49, 2.77, 18.34], [-7.84, 7.5, 18.54], [-5.39, 6.98, 19.15], [1.99, 5.1, 19.52], [-6.88, 9.25, 20.15], [-5.31, 11.44, 20.13], [0.18, 8.51, 7.32], [2.87, 6.82, 7.64], [-4.42, 6.19, 8.11], [-2.97, 4.1, 8.24], [-0.57, 3.48, 8.68], [1.96, 8.64, 9.2], [-1.97, 5.83, 9.95], [-0.49, 1.11, 9.94], [-4.43, 5.16, 10.55], [-1.95, 3.44, 10.95], [0.47, 9.69, 11.61], [1.96, 7.54, 11.63], [4.4, 6.9, 12.29], [-2.9, 5.16, 12.68], [-1.97, 2.38, 13.33], [-0.46, 4.52, 13.33], [0.46, 8.61, 13.98], [2.89, 6.89, 14.41], [-4.41, 6.24, 15.04], [-2.9, 4.09, 15.05], [-0.47, 3.44, 15.67], [1.94, 8.6, 16.13], [-1.99, 5.85, 16.76], [-0.49, 1.07, 16.76], [-4.38, 5.2, 17.4], [-2.01, 3.47, 17.79], [0.49, 9.65, 18.49], [1.96, 7.52, 18.64], [4.35, 6.85, 19.15], [-2.91, 5.2, 19.63], [-1.81, 2.42, 20.11], [-0.42, 4.47, 19.93], [1.45, 6.93, 30.96], [-1.39, 6.35, 31.16], [-1.39, 6.36, 28.16], [1.45, 6.93, 28.17], [1.45, 6.96, 25.32], [-1.4, 6.35, 25.15], [-1.34, 6.47, 22.16], [1.47, 6.97, 22.54], [-5.05, 11.52, 30.96], [1.85, 4.06, 31.16], [1.85, 4.07, 28.16], [-5.05, 11.52, 28.17], [-5.04, 11.51, 25.33], [1.85, 4.07, 25.24], [1.85, 4.14, 22.34], [-5.04, 11.46, 22.53], [-1.8, 9.22, 30.96], [-4.64, 8.65, 31.16], [-4.64, 8.66, 28.16], [-1.8, 9.23, 28.17], [-1.81, 9.23, 25.3], [-4.64, 8.63, 25.12], [-4.58, 8.61, 21.87], [-1.85, 9.25, 22.57], [-0.99, 3.48, 30.96], [-3.83, 2.91, 31.16], [-3.83, 2.92, 28.16], [-0.99, 3.49, 28.17], [-1.0, 3.49, 25.24], [-3.83, 2.94, 25.15], [-3.87, 2.83, 22.08], [-0.97, 3.5, 22.3], [-7.48, 8.07, 30.96], [-0.58, 0.62, 31.16], [-0.58, 0.62, 28.16], [-7.48, 8.08, 28.17], [-7.46, 8.1, 25.25], [-0.56, 0.63, 25.14], [-0.57, 0.58, 22.05], [-7.46, 8.15, 22.31], [-4.23, 5.78, 30.96], [-7.07, 5.21, 31.16], [-7.07, 5.21, 28.16], [-4.23, 5.79, 28.17], [-4.23, 5.79, 25.21], [-7.07, 5.23, 25.21], [-7.13, 5.24, 22.3], [-4.22, 5.71, 22.06]], "largest_force_eV_per_A": 0.035}, "run_times": ["structure search with the learned potential PET-MAD and D3 (144 atoms): 198 s on 16 vCPUs (AMD EPYC).", "r²SCAN+rVV10 relaxation of a slab in our DFT code, 7 runs (48 to 144 atoms): 43 to 426 s each on 16 vCPUs (AMD EPYC, Intel Xeon).", "r²SCAN+rVV10 single point of a slab in our DFT code, 7 runs (48 to 144 atoms): 39 to 473 s each on 16 vCPUs (AMD EPYC, Intel Xeon)."]}